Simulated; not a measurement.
{"formula": "Pb5Zr2Ti3O15", "space_group": "Pmm2", "property": "point defect", "of": {"defect": "Ti vacancy", "site": ["Ti", "2h", 0.5, 0.3066, 0.4475]}, "method": {"name": "r²SCAN supercell at one k-point, searched from several starting structures in PBEsol, corrected for its size, and set against HSE06's band edges", "program": "VASP 6.6.1, with our DFT code for the band edges and the permittivity, and pydefect 0.10.1 for the correction"}, "notes": ["Charges from +2 to −4 were calculated, in a supercell of 125 atoms whose images lie 9.1 Å apart. There, at one mean-value k-point, away from Γ, VASP relaxed 59 defect structures with PBEsol, and then, with r²SCAN, the best at each charge that the defect held. A relaxation stops, often at its first step in the second functional, once it is predicted to gain under 4 meV more in the first or 8 meV in the second, and that gain is counted. One that runs out of steps may have up to 50 meV left. The size correction (after Kumagai and Oba) uses a static permittivity taken as 19 to over 200 by axis. In our DFT code's perturbation theory with r²SCAN a polar vibration is too near zero in frequency to fix the permittivity, and that vibration is taken as real and very soft. Of two sites it is on the one that is lowest at a charge of −4, by 0.56 eV in PBEsol. Its other charges were started only there, and on another site its levels may differ.", "Each charge's spin was chosen at a k-point that splits degenerate levels, and in PBEsol unless another came close there, so a higher one may be the true one. Only the nearest neighbours are listed, so longer bonds may be left out. In such a compound of Pb and Ti, HSE06's gap may be too wide as well as too narrow, and the levels' depths err with it. The edges' error also passes into the formation energies of charged states, and of those with a shallow or localised carrier.", "The remaining notes are on the crystal's structure and ground state.", "The gap in r²SCAN is typically 20 to 30% too narrow, by our tests."], "caution": "Some of these results are doubtful; see the notes after them.", "values": {"host_band_gap_eV": 3.35, "stable_charges": [1, 0, -4], "transition_levels": [{"charges": "+1/0", "above_valence_band_eV": 0.45, "below_conduction_band_eV": 2.9}, {"charges": "0/-4", "above_valence_band_eV": 0.64, "below_conduction_band_eV": 2.72}], "formation_energy_with_fermi_level_at_valence_band_top_eV": {"+1": 3.82, "0": 4.27, "-1": 5.09, "-2": 5.86, "-4": 6.82}, "formation_energy_with_fermi_level_in_mid_gap_eV": 0.11, "growth_for_these_energies": {"favours_the_defect": "most", "chemical_potentials_from_elements_at_0_K_eV": {"Ti": -8.03}, "in_equilibrium_with": ["the phases into which the crystal would decompose, in its place", "O₂ gas at 1000 K and 1 bar", "solid PbO from the Materials Project", "solid PbTiO₃ from the Materials Project"]}, "opposite_growth": {"chemical_potentials_from_elements_at_0_K_eV": {"Ti": -5.23}, "in_equilibrium_with": ["the phases into which the crystal would decompose, in its place", "elemental Pb", "solid PbO from the Materials Project", "solid PbTiO₃ from the Materials Project"], "adds_to_formation_energy_eV": 2.79}, "unpaired_electrons": {"+1": 1, "0": 2, "-4": 0}, "capture_of_a_carrier": {"charge_before": 0, "captures": "electron", "zero_phonon_line_eV": 2.54, "relaxation_energy_eV": 1.14, "mean_phonon_energy_meV": 106, "huang_rhys_factor": null, "classical_barrier_to_nonradiative_capture_eV": 0.43, "emission_peak_if_radiative_eV": 1.4, "emission_width_at_300_K_eV": 0.83}}, "structure": {"cell": {"a": 3.986, "b": 19.749, "c": 4.356}, "sites": [["Pb", "1a", 0, 0, 0], ["Pb", "2g", 0, 0.2096, -0.0001], ["Pb", "2g", 0, 0.4034, -0.0016], ["Zr", "2h", 0.5, 0.1049, 0.4406], ["Ti", "1d", 0.5, 0.5, 0.447], ["Ti", "2h", 0.5, 0.3066, 0.4475], ["O", "1b", 0, 0.5, 0.3573], ["O", "1c", 0.5, 0, 0.3588], ["O", "1d", 0.5, 0.5, 0.8467], ["O", "2g", 0, 0.1051, 0.3404], ["O", "2g", 0, 0.3064, 0.3561], ["O", "2h", 0.5, 0.1039, 0.89], ["O", "2h", 0.5, 0.2108, 0.3495], ["O", "2h", 0.5, 0.3062, 0.8479], ["O", "2h", 0.5, 0.4034, 0.3455]], "relaxed_in": "r²SCAN", "starting_structure": "a calculated one from the Materials Project"}, "ground_state": {"method": "r²SCAN", "program": "our DFT code", "energy_above_hull_meV_per_atom": 27, "magnetic_order": "none"}, "notes_on_the_results": {"notes": ["Aligned by the mean electrostatic potential, HSE06's valence-band top lies 0.40 eV below r²SCAN's, and its conduction-band bottom 0.54 eV above r²SCAN's, whose gap is 2.42 eV with the supercell's settings. These values leave out spin–orbit coupling, which narrows the ground state's gap by 0.02 eV. Unless it is said below, a deep level stays put while those edges move, so its depth changes by that edge's shift.", "The level (0/−4) takes more than one electron at once (negative U), and there the charge −1 lies 0.18 eV higher, −2 lies 0.32 eV higher and −3 lies 0.44 eV higher with its hole self-trapped (and its self-interaction taken out).", "At a charge of −4, one Pb atom nearby moves 1.1 Å towards the site, and then has 3 O at 2.21 to 2.43 Å. At a charge of 0, with two unpaired electrons and 86% of the atoms' spin on two O, one O atom nearby moves 1.2 Å, and then has 1 O at 1.23 Å. At a charge of +1, with one unpaired electron and 81% of the atoms' spin on three O, one O atom nearby moves 1.8 Å, into the empty site, and then has 2 O at 1.37 Å.", "At a charge of −2 it or the atoms near it can rearrange, but the best such structure that was found misses being stable by 0.32 eV where it comes nearest: one O atom nearby moves 2.7 Å, into the empty site, and then has 1 O at 1.48 Å.", "These energies put the crystal 27 meV per atom above its competing phases of other formulas, which is within the functional's error, so it is taken as level with them, which narrows the chemical potentials' range or fixes them.", "At a charge of 0 the defect can capture an electron from the conduction-band bottom, which frees 2.54 eV. The atoms then move, by 5.2 amu^½ Å in mass-weighted distance, and give 1.14 eV to phonons, so the emission peaks at 1.40 eV. Of that relaxation, 0.19 eV is the correction for the cell's size, mostly for the ions' polarisation beyond it. The motion and its forces are only those within the cell. By the forces that set off that motion, the phonons' mean energy is 106 meV, and so the Huang–Rhys factor is 11. That makes the band 0.82 eV wide at half its height in the cold, and 0.83 eV at 300 K. The two states' parabolas cross 0.43 eV up, which is the classical barrier to capture without light. Any error in HSE06's gap passes into these energies. This capture is at the level (0/−1), 0.82 eV above the valence-band top and 2.54 eV below the conduction-band bottom. That isn't among the levels above, since the state at a charge of −1 misses being stable by 0.18 eV where it comes nearest. In that state, with one unpaired electron and 85% of the atoms' spin on two O, one O atom nearby moves 1.4 Å, and then has 1 O at 1.36 Å. Stiff modes rule the phonons' mean energy, and far softer ones the atoms' motion, so that Huang–Rhys factor can't be trusted. In our tests in GaN, this method's emission peaks were 0.15 to 0.9 eV too low.", "At a charge of +2 at least one starting structure didn't settle, or rearranged the whole cell, and is left out. At a charge of −2 or above, the vacancy's holes can bond the anions around it in many ways. So further starting structures brought those anions together, or moved one towards the empty site. The most promising new structures, if any, were also relaxed in r²SCAN, and count where it finds them clearly lower. A still lower one isn't ruled out.", "These further numbers aren't settled. A state at a charge of +2 isn't counted, since this method can't put a further, loosely held hole on the same footing as the trapped first one. If it is counted, then by r²SCAN's own states, at +2, +1, 0, −1, −2 and −4, without the trapped one, (+2/+1) lies 0.19 eV above the valence-band top.", "With the Fermi level at the valence-band top, the formation energy is 6.62 eV at a charge of −3. By these runs that charge is never stable.", "O₂ is taken as no richer than at 1000 K and 1 bar, and all else is at 0 K. With the Fermi level less than 1.65 eV below the conduction-band bottom its energy is below zero, so it would form until it had pushed the Fermi level back."], "on_the_method": {"known_error": "This sort of defect wasn't checked systematically, but donors' levels deeper than 0.1 eV were 0.4 eV from measured ones on average, and anion vacancies' 0.6 eV; formation energies were 0.5 eV off for Schottky and Frenkel pairs, nearly all in halides, and a like calculation of neutral oxygen vacancies was 0.8 eV off."}}, "run_times": {"this_property": ["Our DFT code, r²SCAN single point (25 atoms, 30 k-points): 12 s on 4 vCPUs (Intel Xeon 6975P-C).", "Our DFT code, HSE06 single point with band energies (25 atoms, 30 k-points, bands at 5 k-points): 3.8 min on 16 vCPUs (AMD EPYC).", "Our DFT code, r²SCAN single point with band energies (25 atoms, 50 k-points, bands at 4 k-points): 40 s on 4 vCPUs (Intel Xeon Platinum 8488C).", "Our DFT code, r²SCAN DFPT Γ-point phonons, permittivity and Born charges with their ground state (25 atoms, 40 k-points, further k-points of its own for the field's response): 2.0 min on 16 vCPUs (AMD EPYC).", "Our DFT code, r²SCAN DFPT Γ-point phonons with their ground state (25 atoms, 180 k-points): 5.2 min on 16 vCPUs (AMD EPYC).", "pydefect, finite-size charge corrections, 62 runs: 3 to 40 s each on 4 vCPUs, summing to 6.7 min.", "Its runs, timed or not, include those on the perfect crystal, and any on an element, but not those behind its hull of competing phases."]}}